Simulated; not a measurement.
{"series": "Selective deposition: Ta(NMe₂)₅ [pentakis(dimethylamido)tantalum], with no inhibitor, on two surfaces. The first is bare Cu(111), and the second is each member in turn", "what_changes": "the second surface", "about": "These values are gathered from the members' own records, and the series may have further members that aren't given here. A pair of members is compared in the methods that have both. The methods disagree on it if two put it in opposite orders, each by more than any stated margin, and it's otherwise too close to tell if one is within that margin. Signs are counted likewise. A percentage is null where the mean size is within the margin. Agreement between methods doesn't show that they're right.", "quantities": [{"quantity": "log₁₀ of the precursor's uptake on the first surface over that on the second, at 250 °C", "methods_and_checks": ["Plane-wave PAW DFT, on periodic slabs. Learned potentials quenched any glass and proposed the poses and paths, and r²SCAN+rVV10 refined the lowest, so it gives the structures, bond lengths and charges. The other functionals' energies are single points on those structures, with hybrids only where the slab has a gap. A lower pose or path may exist, and only a few sorts of first reaction were searched. Rates are by transition-state theory, with the precursor at 10 Pa, and some vibrations only estimated. They can't exceed the collisions, so methods that reach that limit agree whatever their barriers. The precursor's uptake is how often an empty site gains it for at least a second. Where the bound molecule stays that long, every collision is assumed to count, less any that a calculated saddle before that state turns back. Otherwise it's the collisions times the chance of its likeliest reaction that leaves its central atom there. It has a range where a product can fall back or carry that atom off, or where the whole molecule, if it ignored its neighbours, would fill most sites but leaves within a second, as the further step that uses that state up takes a second or no time. Where r²SCAN+rVV10 has a by-product leave within that second, its calculated exit is the further step, and gives no range. A method that gives a member such a range has no value for it, so the tallies leave it out, and can overstate the agreement. An H that splits off on a metal is assumed not to return. rev-vdW-DF2 and optB88-vdW are close kin, so their agreement shows little. A star marks what is bound to the surface, and ·H a molecule or ligand that has taken up a hydrogen. This method's transition states missed our check against measurements: r²SCAN+rVV10 put 18 of 19, mostly of small molecules on silicon and metals, lower against the gas than experiments do, and was off by 0.38 eV on average (76% of their mean size, or 3.7 decades in a rate at 250 °C), and rev-vdW-DF2 by 0.30 eV (59%). A second check judged r²SCAN+rVV10's mean errors by pass marks that we fixed beforehand. Its measurements are mostly of small molecules, and its desorptions mostly of weakly bound ones, near 200 K. The 55 free-energy barriers to desorption from metals were 22% off, mostly too high, which passes, but is no better than guessing one value for all (rev-vdW-DF2 was 30% off, mostly too low, and misses). Without Au and Ag r²SCAN+rVV10's error is 32%, which would miss. The 31 on bare oxides and graphite were 18% off, which passes (rev-vdW-DF2 was 29% off, and misses). The 20 prefactors of desorption were 1.5 decades off, mostly too high, which only just passes, but is no better than guessing one value for all. The 16 free-energy barriers to a first reaction on metals were 26% off, mostly too low, which misses (rev-vdW-DF2 was 26% off, mostly too low, and misses). The 14 free-energy barriers to a layer's decomposition on metals were 51% off, mostly too high, which misses, and is no better than guessing one value for all (rev-vdW-DF2 was 50% off, and misses). The worst was four times too high, in a perfect layer that left its fragments no free site, and 3 more layers gave no value. The 10 chances that a precursor reacts at a collision were 4.2 decades off, too high in 8, which misses, and is no better than guessing one value for all (rev-vdW-DF2 was 4.0 decades off, too high in 8, and misses). About half of those references are our estimates from the dose that saturates a face, whereas the calculation is for its best site. The 12 chances that H₂ or CH₄ reacts at a collision with a metal were 1.6 decades off, too high in 12, which passes (rev-vdW-DF2 was 1.0 decades off, too high in 10, and passes). The 43 full layers' densities were 27% off, which misses. On metals the outcome was right for 42 of 43 molecules that react on heating, and 18 of 27 that leave whole, which misses. Another 5 of its slowest cases hadn't ended. No rate was checked for a precursor of Mo, Ru or Hf, on a native oxide, or for any precursor on a layer. Such calculations failed our test of whether they predict a measured selectivity. A kinetic rule, which we fixed beforehand, turned their energies into a call of growth on one surface, on the other, or with no selectivity. It was right for 22 of 50 published cases (44%), where always saying “no selectivity” is right for 25. Of the 25 selective cases it got 6 and had 3 backwards, and it called 9 of the other 25 selective. Where all the functionals agreed it was right for 19 of 38. On 24 further cases it got 11, as does that same guess. This tests the slabs, the energies and that rule together, and says nothing of any one energy's accuracy. The simpler comparisons of rates that are given here weren't tested themselves, and neither they nor the methods' agreement should be read as a forecast of whether or where a film grows. Each surface is one small, ideal patch, which is taken to stay as it is. A rate is that of the most reactive site that was found, however scarce, so a face with few such sites can seem as reactive as one with many. Steps, grain boundaries, dirt, later reactions, the precursor's decomposition in the gas and the growth of nuclei are left out, so a ratio of first steps' rates isn't a film's selectivity."], "members": [{"member": "amorphous Al₂O₃ with 7.2 OH per nm²", "note": "By r²SCAN+rVV10, on Cu(111) the precursor is taken up by reacting (Ta(NMe₂)₅ → C₁₀H₂₉N₅Ta* + H*, by C–H scission), at about 10^4 s⁻¹. On Cu(111) that holds only if the H that it loses doesn't return, which is unlikely unless it reacts further, as the step is uphill in free energy even with that H gone as H₂. On Al₂O₃ the precursor is taken up by reacting (O–H* + Ta(NMe₂)₅ → O–Ta(NMe₂)₄* + HNMe₂), at about 10^4 s⁻¹. Its calculated uptake is within tenfold on the two by r²SCAN+rVV10 and optB88-vdW, but at least tenfold faster on Al₂O₃ by rev-vdW-DF2. It's over 1 s⁻¹ on both by all 3 methods. Its binding on Cu(111) has these doubts. The bound molecule comes within 2.6 Å of its periodic image, so its energy includes that contact. Its reaction on Cu(111) has these doubts. On its path the molecule comes near its periodic image, so the values include that contact. Its binding on Al₂O₃ has these doubts. The bound molecule comes within 2.7 Å of its periodic image, so its energy includes that contact. The face has rearranged under the bound molecule, in that 1 of its Al–O bonds parted. The binding includes that, and no barrier to it was searched for.", "r²SCAN+rVV10": 0.0, "rev-vdW-DF2": -1.8, "optB88-vdW": -0.1}, {"member": "amorphous SiO₂ with 4.1 OH per nm²", "note": "By r²SCAN+rVV10, on Cu(111) the precursor is taken up by reacting (Ta(NMe₂)₅ → C₁₀H₂₉N₅Ta* + H*, by C–H scission), at about 10^4 s⁻¹. On Cu(111) that holds only if the H that it loses doesn't return, which is unlikely unless it reacts further, as the step is uphill in free energy even with that H gone as H₂. On SiO₂ the precursor is taken up by reacting (O–H* + Ta(NMe₂)₅ → O–Ta(NMe₂)₄* + HNMe₂), at about 10^4 s⁻¹. Its calculated uptake is within tenfold on the two by r²SCAN+rVV10 and optB88-vdW, but at least tenfold faster on SiO₂ by rev-vdW-DF2. It's over 1 s⁻¹ on both by all 3 methods. Its binding on Cu(111) has these doubts. The bound molecule comes within 2.6 Å of its periodic image, so its energy includes that contact. Its reaction on Cu(111) has these doubts. On its path the molecule comes near its periodic image, so the values include that contact. Its reaction on SiO₂ has these doubts. Another proposed path, which might be lower, came to nothing in DFT.", "r²SCAN+rVV10": 0.0, "rev-vdW-DF2": -1.8, "optB88-vdW": -0.1}, {"member": "amorphous Si₃N₄ with 4.3 NH₂ and 4.3 NH per nm²", "note": "By r²SCAN+rVV10, on Cu(111) the precursor is taken up by reacting (Ta(NMe₂)₅ → C₁₀H₂₉N₅Ta* + H*, by C–H scission), at about 10^4 s⁻¹. On Cu(111) that holds only if the H that it loses doesn't return, which is unlikely unless it reacts further, as the step is uphill in free energy even with that H gone as H₂. On Si₃N₄ the precursor is taken up by reacting (N–H* + Ta(NMe₂)₅ → N–Ta(NMe₂)₄* + HNMe₂), at about 10^0 s⁻¹. Its calculated uptake is at least tenfold faster on Cu(111) by all 3 methods. It's over 1 s⁻¹ on both by r²SCAN+rVV10 and optB88-vdW. Its binding on Cu(111) has these doubts. The bound molecule comes within 2.6 Å of its periodic image, so its energy includes that contact. Its reaction on Cu(111) has these doubts. On its path the molecule comes near its periodic image, so the values include that contact.", "r²SCAN+rVV10": 3.8, "rev-vdW-DF2": 3.7, "optB88-vdW": 1.6}, {"member": "methylated amorphous SiO₂ (a model of SiOCH), with 2.8 Si–CH₃ and 1.4 OH per nm²", "note": "By r²SCAN+rVV10, on Cu(111) the precursor is taken up by reacting (Ta(NMe₂)₅ → C₁₀H₂₉N₅Ta* + H*, by C–H scission), at about 10^4 s⁻¹. On Cu(111) that holds only if the H that it loses doesn't return, which is unlikely unless it reacts further, as the step is uphill in free energy even with that H gone as H₂. On SiOCH the precursor is taken up by reacting (O–H* + Ta(NMe₂)₅ → O–Ta(NMe₂)₄* + HNMe₂), at about 10^4 s⁻¹. Its calculated uptake is within tenfold on the two by r²SCAN+rVV10 and optB88-vdW, but at least tenfold faster on SiOCH by rev-vdW-DF2. It's over 1 s⁻¹ on both by all 3 methods. Its binding on Cu(111) has these doubts. The bound molecule comes within 2.6 Å of its periodic image, so its energy includes that contact. Its reaction on Cu(111) has these doubts. On its path the molecule comes near its periodic image, so the values include that contact.", "r²SCAN+rVV10": 0.0, "rev-vdW-DF2": -1.8, "optB88-vdW": -0.1}]}, {"quantity": "the precursor's binding energy on the first clean surface less that on the second, in eV, which is negative where the first binds it more strongly", "methods_and_checks": ["Plane-wave PAW DFT, on periodic slabs. Learned potentials quenched any glass and proposed the poses and paths, and r²SCAN+rVV10 refined the lowest, so it gives the structures, bond lengths and charges. The other functionals' energies are single points on those structures, with hybrids only where the slab has a gap. A lower pose or path may exist, and only a few sorts of first reaction were searched. This method's transition states missed our check against measurements: r²SCAN+rVV10 put 18 of 19, mostly of small molecules on silicon and metals, lower against the gas than experiments do, and was off by 0.38 eV on average (76% of their mean size, or 3.7 decades in a rate at 250 °C), and rev-vdW-DF2 by 0.30 eV (59%). A second check judged r²SCAN+rVV10's mean errors by pass marks that we fixed beforehand. Its measurements are mostly of small molecules, and its desorptions mostly of weakly bound ones, near 200 K. The 55 free-energy barriers to desorption from metals were 22% off, mostly too high, which passes, but is no better than guessing one value for all (rev-vdW-DF2 was 30% off, mostly too low, and misses). Without Au and Ag r²SCAN+rVV10's error is 32%, which would miss. The 31 on bare oxides and graphite were 18% off, which passes (rev-vdW-DF2 was 29% off, and misses). The 20 prefactors of desorption were 1.5 decades off, mostly too high, which only just passes, but is no better than guessing one value for all. The 16 free-energy barriers to a first reaction on metals were 26% off, mostly too low, which misses (rev-vdW-DF2 was 26% off, mostly too low, and misses). The 14 free-energy barriers to a layer's decomposition on metals were 51% off, mostly too high, which misses, and is no better than guessing one value for all (rev-vdW-DF2 was 50% off, and misses). The worst was four times too high, in a perfect layer that left its fragments no free site, and 3 more layers gave no value. The 10 chances that a precursor reacts at a collision were 4.2 decades off, too high in 8, which misses, and is no better than guessing one value for all (rev-vdW-DF2 was 4.0 decades off, too high in 8, and misses). About half of those references are our estimates from the dose that saturates a face, whereas the calculation is for its best site. The 12 chances that H₂ or CH₄ reacts at a collision with a metal were 1.6 decades off, too high in 12, which passes (rev-vdW-DF2 was 1.0 decades off, too high in 10, and passes). The 43 full layers' densities were 27% off, which misses. On metals the outcome was right for 42 of 43 molecules that react on heating, and 18 of 27 that leave whole, which misses. Another 5 of its slowest cases hadn't ended. No rate was checked for a precursor of Mo, Ru or Hf, on a native oxide, or for any precursor on a layer. These are calculated steps on ideal slabs, and no forecast of whether or where a film grows, even where the methods agree. A rule that we built on such steps called 22 of 50 published cases of selective deposition rightly (44%), where always saying “no selectivity” gets 25."], "members": [{"member": "amorphous Al₂O₃ with 7.2 OH per nm²", "note": "Its binding on Cu(111) has these doubts. The bound molecule comes within 2.6 Å of its periodic image, so its energy includes that contact. Its binding on Al₂O₃ has these doubts. The bound molecule comes within 2.7 Å of its periodic image, so its energy includes that contact. The face has rearranged under the bound molecule, in that 1 of its Al–O bonds parted. The binding includes that, and no barrier to it was searched for.", "r²SCAN+rVV10": 0.34, "rev-vdW-DF2": 0.29, "optB88-vdW": 0.46}, {"member": "amorphous SiO₂ with 4.1 OH per nm²", "note": "Its binding on Cu(111) has these doubts. The bound molecule comes within 2.6 Å of its periodic image, so its energy includes that contact.", "r²SCAN+rVV10": -0.08, "rev-vdW-DF2": 0.09, "optB88-vdW": 0.15}, {"member": "amorphous Si₃N₄ with 4.3 NH₂ and 4.3 NH per nm²", "note": "Its binding on Cu(111) has these doubts. The bound molecule comes within 2.6 Å of its periodic image, so its energy includes that contact.", "r²SCAN+rVV10": -0.28, "rev-vdW-DF2": -0.15, "optB88-vdW": -0.07}, {"member": "methylated amorphous SiO₂ (a model of SiOCH), with 2.8 Si–CH₃ and 1.4 OH per nm²", "note": "Its binding on Cu(111) has these doubts. The bound molecule comes within 2.6 Å of its periodic image, so its energy includes that contact.", "r²SCAN+rVV10": -0.36, "rev-vdW-DF2": -0.16, "optB88-vdW": -0.13}]}]}